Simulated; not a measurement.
{"formula": "YAu3Al7", "space_group": "R-3c", "property": "plasma frequency and Fermi velocity", "method": {"name": "r²SCAN", "program": "The DFT code and BoltzTraP2 26.3.1", "known_error": "In our tests on 28 metals, its plasma frequencies missed the measured ones by 13% in the median and were mostly too high, most of all in the magnets Fe and FeSn, at 1.7 and 2.6 times the measured."}, "notes": ["BoltzTraP2 interpolated the bands from 65 irreducible k-points. The sums over the Fermi surface are at 300 K, without spin–orbit coupling. The plasma frequency is Drude's, unscreened. All electrons are taken to have one mean free path λ, which isn't calculated. Correlations that make electrons heavier are left out."], "structure": {"cell": {"a": 8.054, "c": 20.966}, "sites": [["Y", "6b", 0, 0, 0], ["Au", "18e", 0.3251, 0, 0.25], ["Al", "6a", 0, 0, 0.25], ["Al", "36f", 0.0099, 0.2049, 0.1372]], "relaxed_in": "r²SCAN", "starting_structure": "a calculated one from the Alexandria database"}, "values": {"plasma_frequency_eV": 3.53, "rms_fermi_velocity_1e5_m_per_s": 6.92, "resistivity_times_mean_free_path_1e-16_ohm_m2": 28.8, "lowest_plasma_frequency_eV": 2.11, "highest_plasma_frequency_eV": 4.06, "resistivity_times_mean_free_path_along_best_axis_1e-16_ohm_m2": 22.5, "resistivity_times_mean_free_path_along_worst_axis_1e-16_ohm_m2": 66.1}, "ground_state": {"method": "r²SCAN", "program": "dft", "energy_above_hull_meV_per_atom": 0, "magnetic_order": "none"}, "notes_on_the_results": {"notes": ["The plasma frequency is 4.06 eV in the ab plane and 2.11 along c, with a root mean square of 3.53. On their own k-mesh, these sums have 0.18 states per eV and atom at the Fermi level.", "The resistivity times λ is 22.5 × 10⁻¹⁶ Ω m² in the ab plane and 66.1 along c, with a harmonic mean of 28.8."]}, "run_times": {"this_property": ["r²SCAN single point with band energies, 3 runs (22 atoms, 5×5×5 k-mesh): from 10 s (bands at 32 k-points) to 29 s (bands at 320 k-points) on 16 vCPUs (AMD EPYC), summing to 50 s.", "BoltzTraP2, band interpolation and Boltzmann transport, 2 runs (22 atoms, 5 bands): 5 s (32 irreducible k-points) and 5 s (65 irreducible k-points) on 4 vCPUs (AMD EPYC).", "Together these used 14 vCPU-minutes."]}}